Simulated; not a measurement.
{"material": "amorphous Sc₀.₉Ta₀.₁O₁.₆ on 4H-SiC", "family": "amorphous insulators on GaN and silicon carbide", "design": {"channel": "4H-SiC", "host": "Sc", "guest": "Ta", "share": 0.1, "nitrogen": 0}, "what": "one periodic stack of amorphous Sc₀.₉Ta₀.₁O₁.₆ and 4H-SiC(0001), with two interfaces", "formula": "Sc34Ta4C120H24O73Si120", "method": "Quenched from the melt with the learned potential PET-MAD, and partly relaxed in r²SCAN with the channel's inner planes held. The barriers use this stack's line-up, HSE06 edges for the channel, and dielectric-dependent PBE0 edges for the vibrating glass. The channel is two mirrored halves, whose backs are capped with hydrogen and face each other across a gap.", "check_against_measurements": {"summary": "Barriers for holes were compared with 18 photoemission values from three groups, mostly of simple oxides on GaN. A change of insulator within one group's values was 0.63 eV off, against 1.03 eV for predicting no change, but among the metal oxides alone it was hardly better than predicting no change. Barriers for electrons failed the same check (1.6 eV off, no better than no change), and oxynitrides, the interface's own dipole and the other properties are unchecked.", "properties": {"barrier for holes": {"bar": "missed, with an error in a change of 0.63 eV, where 0.5 was allowed and predicting no change gives 1.03", "least_change_taken_as_resolved": "0.65 eV"}}, "failed": {"barrier for electrons": "an error in a change of 1.63 eV, against a bar of 0.50 and 1.60 for predicting no change"}}, "known_limit": "Against 12 measured cases on GaN and SiC, ten of this method's conduction edges were within about 0.8 eV, as often high as low. MgO's was about 3 eV too low, and that of an oxide of Al and Ti 1.5 eV too high. So a change in the barrier for electrons between insulators was no better than predicting none.", "caveats": ["By our own rule, a cell is partly crystallised if its cations' strongest Bragg peak is over half a perfect crystal's. Glassy ones have 0.15 to 0.4 of it, and some lie between.", "The hybrid's gaps of these glasses can miss those of real films by about 2 eV either way. Silica's is 9.9 eV against a measured 8.9 (Afanas'ev and Stesmans, 2000), and MgO's barriers on GaN are 2.3 eV for holes and 0.1 for electrons, against a measured 1.2 and 2.8 (Supardan and colleagues, 2019)."], "caution": "Some of these results are doubtful; see the notes after them.", "quench_ps": 13.8, "partly_crystallised": false, "strongest_bragg_peak_of_the_cations": 0.296, "barriers_ev": {"electrons": 0.308, "holes": 2.307}, "r2scan_gap_at_one_k_point_ev": 2.479, "largest_force_left_ev_angstrom": 0.721, "structure_from_learned_potential": {"lattice_angstrom": [[9.228, 5.328, 0.0], [-9.228, 5.328, 0.0], [0.0, 0.0, 43.817]], "sites_fractional": [["Si", 0.0041, 0.5079, 0.6255], ["Si", 0.1647, 0.839, 0.6256], ["Si", 0.0006, 0.0043, 0.6266], ["Si", 0.1686, 0.3382, 0.6271], ["Si", 0.3349, 0.6708, 0.6253], ["Si", 0.3312, 0.1719, 0.6265], ["Si", 0.5046, 0.5048, 0.6267], ["Si", 0.6668, 0.839, 0.6273], ["Si", 0.4986, 0.0053, 0.6256], ["Si", 0.666, 0.336, 0.6259], ["Si", 0.8355, 0.6707, 0.6248], ["Si", 0.8331, 0.1713, 0.6266], ["C", 0.1693, 0.6732, 0.6111], ["C", 0.3322, 0.0051, 0.6117], ["C", 0.1656, 0.171, 0.6118], ["C", 0.3359, 0.5032, 0.6122], ["C", 0.5002, 0.8378, 0.6117], ["C", 0.4999, 0.3368, 0.6117], ["C", 0.6679, 0.6715, 0.612], ["C", 0.8342, 0.0045, 0.6123], ["C", 0.667, 0.1702, 0.6113], ["C", 0.834, 0.5023, 0.6114], ["C", 0.9997, 0.8382, 0.6109], ["C", 0.0016, 0.3377, 0.6124], ["Si", 0.1672, 0.6679, 0.568], ["Si", 0.3331, 0.0009, 0.5683], ["Si", 0.1663, 0.1674, 0.5685], ["Si", 0.3338, 0.5002, 0.5685], ["Si", 0.5001, 0.8341, 0.5684], ["Si", 0.4998, 0.3339, 0.5684], ["Si", 0.6666, 0.6676, 0.5684], ["Si", 0.8335, 0.0007, 0.5687], ["Si", 0.6668, 0.1672, 0.5682], ["Si", 0.8333, 0.5, 0.5682], ["Si", 0.9999, 0.8344, 0.568], ["Si", 0.0002, 0.3337, 0.5686], ["C", 0.1667, 0.5, 0.5537], ["C", 0.3333, 0.8333, 0.5537], ["C", 0.1667, 1.0, 0.5537], ["C", 0.3333, 0.3333, 0.5537], ["C", 0.5, 0.6667, 0.5537], ["C", 0.5, 0.1667, 0.5537], ["C", 0.6667, 0.5, 0.5537], ["C", 0.8333, 0.8333, 0.5537], ["C", 0.6667, 1.0, 0.5537], ["C", 0.8333, 0.3333, 0.5537], ["C", 0.0, 0.6667, 0.5537], ["C", 0.0, 0.1667, 0.5537], ["Si", 0.1667, 0.5, 0.5105], ["Si", 0.3333, 0.8333, 0.5105], ["Si", 0.1667, 1.0, 0.5105], ["Si", 0.3333, 0.3333, 0.5105], ["Si", 0.5, 0.6667, 0.5105], ["Si", 0.5, 0.1667, 0.5105], ["Si", 0.6667, 0.5, 0.5105], ["Si", 0.8333, 0.8333, 0.5105], ["Si", 0.6667, 1.0, 0.5105], ["Si", 0.8333, 0.3333, 0.5105], ["Si", 0.0, 0.6667, 0.5105], ["Si", 0.0, 0.1667, 0.5105], ["C", 0.1667, 0.6667, 0.4961], ["C", 0.3333, 0.0, 0.4961], ["C", 0.1667, 0.1667, 0.4961], ["C", 0.3333, 0.5, 0.4961], ["C", 0.5, 0.8333, 0.4961], ["C", 0.5, 0.3333, 0.4961], ["C", 0.6667, 0.6667, 0.4961], ["C", 0.8333, 0.0, 0.4961], ["C", 0.6667, 0.1667, 0.4961], ["C", 0.8333, 0.5, 0.4961], ["C", 0.0, 0.8333, 0.4961], ["C", 0.0, 0.3333, 0.4961], ["Si", 0.1667, 0.6667, 0.453], ["Si", 0.3333, 0.0, 0.453], ["Si", 0.1667, 0.1667, 0.453], ["Si", 0.3333, 0.5, 0.453], ["Si", 0.5, 0.8333, 0.453], ["Si", 0.5, 0.3333, 0.453], ["Si", 0.6667, 0.6667, 0.453], ["Si", 0.8333, 0.0, 0.453], ["Si", 0.6667, 0.1667, 0.453], ["Si", 0.8333, 0.5, 0.453], ["Si", 0.0, 0.8333, 0.453], ["Si", 0.0, 0.3333, 0.453], ["C", 1.0, 0.5, 0.4388], ["C", 0.1667, 0.8333, 0.4388], ["C", 0.0, 0.0, 0.4388], ["C", 0.1667, 0.3333, 0.4388], ["C", 0.3333, 0.6667, 0.4388], ["C", 0.3333, 0.1667, 0.4388], ["C", 0.5, 0.5, 0.4388], ["C", 0.6667, 0.8333, 0.4388], ["C", 0.5, 1.0, 0.4388], ["C", 0.6667, 0.3333, 0.4388], ["C", 0.8333, 0.6667, 0.4388], ["C", 0.8333, 0.1667, 0.4388], ["Si", 1.0, 0.5, 0.3956], ["Si", 0.1667, 0.8333, 0.3956], ["Si", 0.0, 0.0, 0.3956], ["Si", 0.1667, 0.3333, 0.3956], ["Si", 0.3333, 0.6667, 0.3956], ["Si", 0.3333, 0.1667, 0.3956], ["Si", 0.5, 0.5, 0.3956], ["Si", 0.6667, 0.8333, 0.3956], ["Si", 0.5, 1.0, 0.3956], ["Si", 0.6667, 0.3333, 0.3956], ["Si", 0.8333, 0.6667, 0.3956], ["Si", 0.8333, 0.1667, 0.3956], ["C", 0.1667, 0.6667, 0.3812], ["C", 0.3333, 0.0, 0.3812], ["C", 0.1667, 0.1667, 0.3812], ["C", 0.3333, 0.5, 0.3812], ["C", 0.5, 0.8333, 0.3812], ["C", 0.5, 0.3333, 0.3812], ["C", 0.6667, 0.6667, 0.3812], ["C", 0.8333, 0.0, 0.3812], ["C", 0.6667, 0.1667, 0.3812], ["C", 0.8333, 0.5, 0.3812], ["C", 0.0, 0.8333, 0.3812], ["C", 0.0, 0.3333, 0.3812], ["H", 0.1667, 0.6667, 0.3568], ["H", 0.3333, 0.0, 0.3568], ["H", 0.1667, 0.1667, 0.3568], ["H", 0.3333, 0.5, 0.3568], ["H", 0.5, 0.8333, 0.3568], ["H", 0.5, 0.3333, 0.3568], ["H", 0.6667, 0.6667, 0.3568], ["H", 0.8333, 0.0, 0.3568], ["H", 0.6667, 0.1667, 0.3568], ["H", 0.8333, 0.5, 0.3568], ["H", 0.0, 0.8333, 0.3568], ["H", 0.0, 0.3333, 0.3568], ["Si", 0.9953, 0.494, 0.0004], ["Si", 0.1628, 0.8289, 0.0], ["Si", 0.9982, 0.9967, 0.0003], ["Si", 0.1682, 0.333, 0.9999], ["Si", 0.3316, 0.668, 0.0009], ["Si", 0.3307, 0.16, 0.9975], ["Si", 0.4976, 0.4991, 0.9995], ["Si", 0.665, 0.8342, 0.001], ["Si", 0.4995, 0.9971, 0.9996], ["Si", 0.6641, 0.329, 0.9995], ["Si", 0.8277, 0.6607, 0.9985], ["Si", 0.8328, 0.1633, 0.9997], ["C", 0.1625, 0.6626, 0.0144], ["C", 0.3314, 0.9964, 0.0137], ["C", 0.1671, 0.1649, 0.0133], ["C", 0.333, 0.5004, 0.0142], ["C", 0.4981, 0.8321, 0.0151], ["C", 0.4966, 0.3301, 0.0128], ["C", 0.6639, 0.6649, 0.0138], ["C", 0.8333, 0.9987, 0.0148], ["C", 0.666, 0.1644, 0.014], ["C", 0.8299, 0.4959, 0.014], ["C", 0.996, 0.8286, 0.0138], ["C", 0.0, 0.3303, 0.014], ["Si", 0.1658, 0.6661, 0.0575], ["Si", 0.333, 0.9997, 0.057], ["Si", 0.1671, 0.1664, 0.057], ["Si", 0.3335, 0.5002, 0.0575], ["Si", 0.4996, 0.8333, 0.0578], ["Si", 0.4992, 0.3325, 0.0568], ["Si", 0.6662, 0.6662, 0.0572], ["Si", 0.8335, 1.0, 0.0576], ["Si", 0.6666, 0.1664, 0.0572], ["Si", 0.8326, 0.4994, 0.0572], ["Si", 0.999, 0.8322, 0.0571], ["Si", 0.0, 0.3327, 0.0573], ["C", 0.1667, 0.5, 0.0717], ["C", 0.3333, 0.8333, 0.0717], ["C", 0.1667, 1.0, 0.0717], ["C", 0.3333, 0.3333, 0.0717], ["C", 0.5, 0.6667, 0.0717], ["C", 0.5, 0.1667, 0.0717], ["C", 0.6667, 0.5, 0.0717], ["C", 0.8333, 0.8333, 0.0717], ["C", 0.6667, 1.0, 0.0717], ["C", 0.8333, 0.3333, 0.0717], ["C", 0.0, 0.6667, 0.0717], ["C", 0.0, 0.1667, 0.0717], ["Si", 0.1667, 0.5, 0.1149], ["Si", 0.3333, 0.8333, 0.1149], ["Si", 0.1667, 1.0, 0.1149], ["Si", 0.3333, 0.3333, 0.1149], ["Si", 0.5, 0.6667, 0.1149], ["Si", 0.5, 0.1667, 0.1149], ["Si", 0.6667, 0.5, 0.1149], ["Si", 0.8333, 0.8333, 0.1149], ["Si", 0.6667, 1.0, 0.1149], ["Si", 0.8333, 0.3333, 0.1149], ["Si", 0.0, 0.6667, 0.1149], ["Si", 0.0, 0.1667, 0.1149], ["C", 0.1667, 0.6667, 0.1293], ["C", 0.3333, 0.0, 0.1293], ["C", 0.1667, 0.1667, 0.1293], ["C", 0.3333, 0.5, 0.1293], ["C", 0.5, 0.8333, 0.1293], ["C", 0.5, 0.3333, 0.1293], ["C", 0.6667, 0.6667, 0.1293], ["C", 0.8333, 0.0, 0.1293], ["C", 0.6667, 0.1667, 0.1293], ["C", 0.8333, 0.5, 0.1293], ["C", 0.0, 0.8333, 0.1293], ["C", 0.0, 0.3333, 0.1293], ["Si", 0.1667, 0.6667, 0.1724], ["Si", 0.3333, 0.0, 0.1724], ["Si", 0.1667, 0.1667, 0.1724], ["Si", 0.3333, 0.5, 0.1724], ["Si", 0.5, 0.8333, 0.1724], ["Si", 0.5, 0.3333, 0.1724], ["Si", 0.6667, 0.6667, 0.1724], ["Si", 0.8333, 0.0, 0.1724], ["Si", 0.6667, 0.1667, 0.1724], ["Si", 0.8333, 0.5, 0.1724], ["Si", 0.0, 0.8333, 0.1724], ["Si", 0.0, 0.3333, 0.1724], ["C", 1.0, 0.5, 0.1866], ["C", 0.1667, 0.8333, 0.1866], ["C", 0.0, 0.0, 0.1866], ["C", 0.1667, 0.3333, 0.1866], ["C", 0.3333, 0.6667, 0.1866], ["C", 0.3333, 0.1667, 0.1866], ["C", 0.5, 0.5, 0.1866], ["C", 0.6667, 0.8333, 0.1866], ["C", 0.5, 1.0, 0.1866], ["C", 0.6667, 0.3333, 0.1866], ["C", 0.8333, 0.6667, 0.1866], ["C", 0.8333, 0.1667, 0.1866], ["Si", 1.0, 0.5, 0.2299], ["Si", 0.1667, 0.8333, 0.2299], ["Si", 0.0, 0.0, 0.2299], ["Si", 0.1667, 0.3333, 0.2299], ["Si", 0.3333, 0.6667, 0.2299], ["Si", 0.3333, 0.1667, 0.2299], ["Si", 0.5, 0.5, 0.2299], ["Si", 0.6667, 0.8333, 0.2299], ["Si", 0.5, 1.0, 0.2299], ["Si", 0.6667, 0.3333, 0.2299], ["Si", 0.8333, 0.6667, 0.2299], ["Si", 0.8333, 0.1667, 0.2299], ["C", 0.1667, 0.6667, 0.2442], ["C", 0.3333, 0.0, 0.2442], ["C", 0.1667, 0.1667, 0.2442], ["C", 0.3333, 0.5, 0.2442], ["C", 0.5, 0.8333, 0.2442], ["C", 0.5, 0.3333, 0.2442], ["C", 0.6667, 0.6667, 0.2442], ["C", 0.8333, 0.0, 0.2442], ["C", 0.6667, 0.1667, 0.2442], ["C", 0.8333, 0.5, 0.2442], ["C", 0.0, 0.8333, 0.2442], ["C", 0.0, 0.3333, 0.2442], ["H", 0.1667, 0.6667, 0.2687], ["H", 0.3333, 0.0, 0.2687], ["H", 0.1667, 0.1667, 0.2687], ["H", 0.3333, 0.5, 0.2687], ["H", 0.5, 0.8333, 0.2687], ["H", 0.5, 0.3333, 0.2687], ["H", 0.6667, 0.6667, 0.2687], ["H", 0.8333, 0.0, 0.2687], ["H", 0.6667, 0.1667, 0.2687], ["H", 0.8333, 0.5, 0.2687], ["H", 0.0, 0.8333, 0.2687], ["H", 0.0, 0.3333, 0.2687], ["O", 0.3264, 0.1424, 0.9597], ["O", 0.3272, 0.5818, 0.9112], ["O", 0.4591, 0.9306, 0.9057], ["Sc", 0.6999, 0.3095, 0.7481], ["Sc", 0.2058, 0.7195, 0.6897], ["Sc", 0.4793, 0.169, 0.6926], ["O", 0.3545, 0.4196, 0.7845], ["O", 0.3062, 0.1129, 0.723], ["Sc", 0.4858, 0.1228, 0.93], ["Sc", 0.3212, 0.2388, 0.8724], ["Sc", 0.1541, 0.1699, 0.6962], ["O", 0.8946, 0.9978, 0.786], ["O", 0.3289, 0.6784, 0.9633], ["O", 0.3087, 0.0704, 0.9006], ["O", 0.5718, 0.7036, 0.8417], ["O", 0.3136, 0.4162, 0.8459], ["O", 0.1855, 0.2948, 0.8998], ["O", 0.0197, 0.5226, 0.6627], ["O", 0.9787, 0.9666, 0.9041], ["Sc", 0.2312, 0.4663, 0.7531], ["Sc", 0.6795, 0.3587, 0.8599], ["O", 0.189, 0.6644, 0.8617], ["O", 0.6565, 0.3379, 0.6635], ["Sc", 0.8854, 0.3171, 0.8101], ["Sc", 0.4807, 0.135, 0.8107], ["Sc", 0.9468, 0.3637, 0.6937], ["O", 0.5, 0.0176, 0.6631], ["O", 0.6645, 0.8502, 0.9641], ["O", 0.8544, 0.4619, 0.7193], ["O", 0.8381, 0.1617, 0.9624], ["O", 0.669, 0.2869, 0.9055], ["Ta", 0.3254, 0.4209, 0.9291], ["Sc", 0.7367, 0.7441, 0.8719], ["Sc", 0.838, 0.9833, 0.9336], ["Sc", 0.7002, 0.5104, 0.6924], ["O", 0.827, 0.1769, 0.6644], ["O", 0.2211, 0.1147, 0.7862], ["O", 0.5476, 0.2872, 0.7791], ["Sc", 0.3613, 0.5197, 0.69], ["O", 0.1885, 0.3479, 0.9623], ["Sc", 0.9708, 0.1063, 0.8715], ["O", 0.9986, 0.9932, 0.9629], ["O", 0.1415, 0.1159, 0.8458], ["O", 0.152, 0.8371, 0.663], ["O", 0.6973, 0.6772, 0.7885], ["O", 0.0177, 0.4832, 0.9031], ["O", 0.0236, 0.2963, 0.8426], ["Sc", 0.9572, 0.8306, 0.6938], ["O", 0.4421, 0.6351, 0.7325], ["O", 0.2263, 0.6523, 0.7705], ["O", 0.991, 0.4853, 0.9626], ["Sc", 0.0212, 0.6043, 0.7492], ["O", 0.6813, 0.2108, 0.8298], ["O", 0.6967, 0.548, 0.8411], ["O", 0.8115, 0.5855, 0.8958], ["O", 0.1194, 0.7788, 0.9054], ["Ta", 0.3975, 0.8198, 0.7576], ["Ta", 0.8876, 0.1038, 0.7523], ["O", 0.0351, 0.7893, 0.7843], ["Sc", 0.6715, 0.4858, 0.9331], ["O", 0.642, 0.158, 0.7155], ["O", 0.8067, 0.639, 0.9617], ["O", 0.058, 0.3094, 0.7795], ["Ta", 0.9893, 0.6267, 0.8742], ["Sc", 0.1457, 0.6437, 0.9378], ["Sc", 0.5041, 0.8045, 0.9317], ["O", 0.3753, 0.9664, 0.7744], ["O", 0.4677, 0.3919, 0.9076], ["O", 0.5146, 0.5111, 0.665], ["Sc", 0.1788, 0.468, 0.8695], ["Sc", 0.3917, 0.2867, 0.753], ["O", 0.9839, 0.7655, 0.8466], ["O", 0.7712, 0.6927, 0.7184], ["O", 0.4765, 0.2816, 0.8424], ["O", 0.6669, 0.8018, 0.9083], ["Sc", 0.1587, 0.9576, 0.751], ["O", 0.3251, 0.1762, 0.6639], ["O", 0.6633, 0.852, 0.6641], ["O", 0.1542, 0.8187, 0.9624], ["O", 0.4908, 0.4957, 0.9611], ["O", 0.5032, 0.9947, 0.9622], ["O", 0.3114, 0.9753, 0.8366], ["O", 0.8993, 0.4764, 0.844], ["O", 0.5614, 0.8401, 0.7786], ["Sc", 0.1302, 0.962, 0.9309], ["O", 0.282, 0.3546, 0.7222], ["O", 0.1331, 0.5309, 0.7181], ["O", 0.8285, 0.9317, 0.8486], ["O", 0.0213, 0.9992, 0.7271], ["Sc", 0.6546, 0.0041, 0.6899], ["O", 0.9909, 0.226, 0.7183], ["Sc", 0.6516, 0.7372, 0.7454], ["Sc", 0.3031, 0.8868, 0.8768], ["Sc", 0.1272, 0.9484, 0.8194], ["O", 0.1773, 0.3438, 0.6652], ["O", 0.871, 0.4749, 0.7821], ["Sc", 0.1755, 0.2695, 0.8111], ["O", 0.8614, 0.1459, 0.9046], ["O", 0.8396, 0.6704, 0.6622], ["O", 0.3314, 0.6638, 0.6633], ["O", 0.0088, 0.0053, 0.6645], ["O", 0.6593, 0.3224, 0.9615], ["O", 0.0884, 0.7764, 0.7216], ["O", 0.7814, 0.1845, 0.7705], ["Sc", 0.8535, 0.3014, 0.9276], ["Sc", 0.5096, 0.5136, 0.8214], ["O", 0.5588, 0.3602, 0.7214], ["Sc", 0.8544, 0.6283, 0.8072], ["Sc", 0.7055, 0.8546, 0.811], ["O", 0.3929, 0.8549, 0.7159], ["O", 0.7339, 0.9507, 0.7297]]}, "structure_after_r2scan": {"lattice_angstrom": [[9.228, 5.328, 0.0], [-9.228, 5.328, 0.0], [0.0, 0.0, 43.817]], "sites_fractional": [["Si", 0.0047, 0.5061, 0.6254], ["Si", 0.1656, 0.8362, 0.6254], ["Si", 0.0014, 0.0015, 0.6266], ["Si", 0.1682, 0.3356, 0.627], ["Si", 0.3365, 0.6677, 0.6246], ["Si", 0.3326, 0.1696, 0.6263], ["Si", 0.5039, 0.502, 0.6266], ["Si", 0.6673, 0.8356, 0.6266], ["Si", 0.4994, 0.0021, 0.6253], ["Si", 0.6662, 0.3334, 0.6255], ["Si", 0.835, 0.6677, 0.6248], ["Si", 0.8331, 0.168, 0.6266], ["C", 0.1702, 0.671, 0.611], ["C", 0.3329, 0.0027, 0.6117], ["C", 0.1665, 0.169, 0.6121], ["C", 0.3353, 0.5, 0.6118], ["C", 0.501, 0.8355, 0.6113], ["C", 0.5004, 0.3346, 0.6116], ["C", 0.668, 0.6687, 0.6118], ["C", 0.8352, 0.0022, 0.6122], ["C", 0.6675, 0.1678, 0.6113], ["C", 0.8346, 0.5004, 0.6114], ["C", 1.0, 0.8355, 0.611], ["C", 0.0014, 0.3355, 0.6124], ["Si", 0.1674, 0.6676, 0.568], ["Si", 0.3332, 0.0004, 0.5683], ["Si", 0.1664, 0.1671, 0.5685], ["Si", 0.3336, 0.4994, 0.5684], ["Si", 0.5002, 0.8338, 0.5682], ["Si", 0.4998, 0.3335, 0.5684], ["Si", 0.6666, 0.667, 0.5684], ["Si", 0.8338, 0.0004, 0.5687], ["Si", 0.6669, 0.1668, 0.5682], ["Si", 0.8333, 0.4996, 0.5682], ["Si", 0.9999, 0.8339, 0.568], ["Si", 0.0001, 0.3333, 0.5686], ["C", 0.1667, 0.5, 0.5537], ["C", 0.3333, 0.8333, 0.5537], ["C", 0.1667, 1.0, 0.5537], ["C", 0.3333, 0.3333, 0.5537], ["C", 0.5, 0.6667, 0.5537], ["C", 0.5, 0.1667, 0.5537], ["C", 0.6667, 0.5, 0.5537], ["C", 0.8333, 0.8333, 0.5537], ["C", 0.6667, 1.0, 0.5537], ["C", 0.8333, 0.3333, 0.5537], ["C", 0.0, 0.6667, 0.5537], ["C", 0.0, 0.1667, 0.5537], ["Si", 0.1667, 0.5, 0.5105], ["Si", 0.3333, 0.8333, 0.5105], ["Si", 0.1667, 1.0, 0.5105], ["Si", 0.3333, 0.3333, 0.5105], ["Si", 0.5, 0.6667, 0.5105], ["Si", 0.5, 0.1667, 0.5105], ["Si", 0.6667, 0.5, 0.5105], ["Si", 0.8333, 0.8333, 0.5105], ["Si", 0.6667, 1.0, 0.5105], ["Si", 0.8333, 0.3333, 0.5105], ["Si", 0.0, 0.6667, 0.5105], ["Si", 0.0, 0.1667, 0.5105], ["C", 0.1667, 0.6667, 0.4961], ["C", 0.3333, 0.0, 0.4961], ["C", 0.1667, 0.1667, 0.4961], ["C", 0.3333, 0.5, 0.4961], ["C", 0.5, 0.8333, 0.4961], ["C", 0.5, 0.3333, 0.4961], ["C", 0.6667, 0.6667, 0.4961], ["C", 0.8333, 0.0, 0.4961], ["C", 0.6667, 0.1667, 0.4961], ["C", 0.8333, 0.5, 0.4961], ["C", 0.0, 0.8333, 0.4961], ["C", 0.0, 0.3333, 0.4961], ["Si", 0.1667, 0.6667, 0.453], ["Si", 0.3333, 0.0, 0.453], ["Si", 0.1667, 0.1667, 0.453], ["Si", 0.3333, 0.5, 0.453], ["Si", 0.5, 0.8333, 0.453], ["Si", 0.5, 0.3333, 0.453], ["Si", 0.6667, 0.6667, 0.453], ["Si", 0.8333, 0.0, 0.453], ["Si", 0.6667, 0.1667, 0.453], ["Si", 0.8333, 0.5, 0.453], ["Si", 0.0, 0.8333, 0.453], ["Si", 0.0, 0.3333, 0.453], ["C", 1.0, 0.5, 0.4388], ["C", 0.1667, 0.8333, 0.4388], ["C", 0.0, 0.0, 0.4388], ["C", 0.1667, 0.3333, 0.4388], ["C", 0.3333, 0.6667, 0.4388], ["C", 0.3333, 0.1667, 0.4388], ["C", 0.5, 0.5, 0.4388], ["C", 0.6667, 0.8333, 0.4388], ["C", 0.5, 1.0, 0.4388], ["C", 0.6667, 0.3333, 0.4388], ["C", 0.8333, 0.6667, 0.4388], ["C", 0.8333, 0.1667, 0.4388], ["Si", 1.0, 0.5, 0.3956], ["Si", 0.1667, 0.8333, 0.3956], ["Si", 0.0, 0.0, 0.3956], ["Si", 0.1667, 0.3333, 0.3956], ["Si", 0.3333, 0.6667, 0.3956], ["Si", 0.3333, 0.1667, 0.3956], ["Si", 0.5, 0.5, 0.3956], ["Si", 0.6667, 0.8333, 0.3956], ["Si", 0.5, 1.0, 0.3956], ["Si", 0.6667, 0.3333, 0.3956], ["Si", 0.8333, 0.6667, 0.3956], ["Si", 0.8333, 0.1667, 0.3956], ["C", 0.1667, 0.6667, 0.3812], ["C", 0.3333, 0.0, 0.3812], ["C", 0.1667, 0.1667, 0.3812], ["C", 0.3333, 0.5, 0.3812], ["C", 0.5, 0.8333, 0.3812], ["C", 0.5, 0.3333, 0.3812], ["C", 0.6667, 0.6667, 0.3812], ["C", 0.8333, 0.0, 0.3812], ["C", 0.6667, 0.1667, 0.3812], ["C", 0.8333, 0.5, 0.3812], ["C", 0.0, 0.8333, 0.3812], ["C", 0.0, 0.3333, 0.3812], ["H", 0.1667, 0.6667, 0.3568], ["H", 0.3333, 0.0, 0.3568], ["H", 0.1667, 0.1667, 0.3568], ["H", 0.3333, 0.5, 0.3568], ["H", 0.5, 0.8333, 0.3568], ["H", 0.5, 0.3333, 0.3568], ["H", 0.6667, 0.6667, 0.3568], ["H", 0.8333, 0.0, 0.3568], ["H", 0.6667, 0.1667, 0.3568], ["H", 0.8333, 0.5, 0.3568], ["H", 0.0, 0.8333, 0.3568], ["H", 0.0, 0.3333, 0.3568], ["Si", 0.9948, 0.4942, 0.0002], ["Si", 0.1639, 0.8307, 0.0], ["Si", 0.0007, 0.998, 0.9996], ["Si", 0.1667, 0.3333, 0.0006], ["Si", 0.333, 0.668, 0.0001], ["Si", 0.3308, 0.1677, 0.9984], ["Si", 0.4995, 0.5019, 0.9996], ["Si", 0.6644, 0.8349, 0.9998], ["Si", 0.4993, 0.0043, 0.9983], ["Si", 0.666, 0.3353, 0.9987], ["Si", 0.8321, 0.6665, 0.9997], ["Si", 0.8329, 0.1637, 0.9992], ["C", 0.164, 0.6639, 0.0138], ["C", 0.3307, 0.0007, 0.0131], ["C", 0.1658, 0.1661, 0.0139], ["C", 0.3336, 0.5013, 0.0141], ["C", 0.4984, 0.836, 0.0136], ["C", 0.4983, 0.3335, 0.0131], ["C", 0.6651, 0.6674, 0.0138], ["C", 0.8336, 0.9984, 0.0139], ["C", 0.6674, 0.1688, 0.0132], ["C", 0.8314, 0.4995, 0.014], ["C", 0.999, 0.8319, 0.0142], ["C", 0.9991, 0.3309, 0.0141], ["Si", 0.166, 0.666, 0.0573], ["Si", 0.3328, 0.0004, 0.0568], ["Si", 0.1665, 0.1662, 0.0573], ["Si", 0.3337, 0.5004, 0.0574], ["Si", 0.4997, 0.8341, 0.0571], ["Si", 0.4996, 0.3331, 0.0569], ["Si", 0.6662, 0.6667, 0.0572], ["Si", 0.8334, 0.9996, 0.0572], ["Si", 0.6669, 0.1672, 0.0568], ["Si", 0.8327, 0.4996, 0.0572], ["Si", 0.9997, 0.833, 0.0573], ["Si", 0.9997, 0.3326, 0.0573], ["C", 0.1667, 0.5, 0.0717], ["C", 0.3333, 0.8333, 0.0717], ["C", 0.1667, 1.0, 0.0717], ["C", 0.3333, 0.3333, 0.0717], ["C", 0.5, 0.6667, 0.0717], ["C", 0.5, 0.1667, 0.0717], ["C", 0.6667, 0.5, 0.0717], ["C", 0.8333, 0.8333, 0.0717], ["C", 0.6667, 1.0, 0.0717], ["C", 0.8333, 0.3333, 0.0717], ["C", 0.0, 0.6667, 0.0717], ["C", 0.0, 0.1667, 0.0717], ["Si", 0.1667, 0.5, 0.1149], ["Si", 0.3333, 0.8333, 0.1149], ["Si", 0.1667, 1.0, 0.1149], ["Si", 0.3333, 0.3333, 0.1149], ["Si", 0.5, 0.6667, 0.1149], ["Si", 0.5, 0.1667, 0.1149], ["Si", 0.6667, 0.5, 0.1149], ["Si", 0.8333, 0.8333, 0.1149], ["Si", 0.6667, 1.0, 0.1149], ["Si", 0.8333, 0.3333, 0.1149], ["Si", 0.0, 0.6667, 0.1149], ["Si", 0.0, 0.1667, 0.1149], ["C", 0.1667, 0.6667, 0.1293], ["C", 0.3333, 0.0, 0.1293], ["C", 0.1667, 0.1667, 0.1293], ["C", 0.3333, 0.5, 0.1293], ["C", 0.5, 0.8333, 0.1293], ["C", 0.5, 0.3333, 0.1293], ["C", 0.6667, 0.6667, 0.1293], ["C", 0.8333, 0.0, 0.1293], ["C", 0.6667, 0.1667, 0.1293], ["C", 0.8333, 0.5, 0.1293], ["C", 0.0, 0.8333, 0.1293], ["C", 0.0, 0.3333, 0.1293], ["Si", 0.1667, 0.6667, 0.1724], ["Si", 0.3333, 0.0, 0.1724], ["Si", 0.1667, 0.1667, 0.1724], ["Si", 0.3333, 0.5, 0.1724], ["Si", 0.5, 0.8333, 0.1724], ["Si", 0.5, 0.3333, 0.1724], ["Si", 0.6667, 0.6667, 0.1724], ["Si", 0.8333, 0.0, 0.1724], ["Si", 0.6667, 0.1667, 0.1724], ["Si", 0.8333, 0.5, 0.1724], ["Si", 0.0, 0.8333, 0.1724], ["Si", 0.0, 0.3333, 0.1724], ["C", 1.0, 0.5, 0.1866], ["C", 0.1667, 0.8333, 0.1866], ["C", 0.0, 0.0, 0.1866], ["C", 0.1667, 0.3333, 0.1866], ["C", 0.3333, 0.6667, 0.1866], ["C", 0.3333, 0.1667, 0.1866], ["C", 0.5, 0.5, 0.1866], ["C", 0.6667, 0.8333, 0.1866], ["C", 0.5, 1.0, 0.1866], ["C", 0.6667, 0.3333, 0.1866], ["C", 0.8333, 0.6667, 0.1866], ["C", 0.8333, 0.1667, 0.1866], ["Si", 1.0, 0.5, 0.2299], ["Si", 0.1667, 0.8333, 0.2299], ["Si", 0.0, 0.0, 0.2299], ["Si", 0.1667, 0.3333, 0.2299], ["Si", 0.3333, 0.6667, 0.2299], ["Si", 0.3333, 0.1667, 0.2299], ["Si", 0.5, 0.5, 0.2299], ["Si", 0.6667, 0.8333, 0.2299], ["Si", 0.5, 1.0, 0.2299], ["Si", 0.6667, 0.3333, 0.2299], ["Si", 0.8333, 0.6667, 0.2299], ["Si", 0.8333, 0.1667, 0.2299], ["C", 0.1667, 0.6667, 0.2442], ["C", 0.3333, 0.0, 0.2442], ["C", 0.1667, 0.1667, 0.2442], ["C", 0.3333, 0.5, 0.2442], ["C", 0.5, 0.8333, 0.2442], ["C", 0.5, 0.3333, 0.2442], ["C", 0.6667, 0.6667, 0.2442], ["C", 0.8333, 0.0, 0.2442], ["C", 0.6667, 0.1667, 0.2442], ["C", 0.8333, 0.5, 0.2442], ["C", 0.0, 0.8333, 0.2442], ["C", 0.0, 0.3333, 0.2442], ["H", 0.1667, 0.6667, 0.2687], ["H", 0.3333, 0.0, 0.2687], ["H", 0.1667, 0.1667, 0.2687], ["H", 0.3333, 0.5, 0.2687], ["H", 0.5, 0.8333, 0.2687], ["H", 0.5, 0.3333, 0.2687], ["H", 0.6667, 0.6667, 0.2687], ["H", 0.8333, 0.0, 0.2687], ["H", 0.6667, 0.1667, 0.2687], ["H", 0.8333, 0.5, 0.2687], ["H", 0.0, 0.8333, 0.2687], ["H", 0.0, 0.3333, 0.2687], ["O", 0.3294, 0.1782, 0.9596], ["O", 0.3386, 0.5167, 0.9112], ["O", 0.464, 0.8478, 0.9047], ["Sc", 0.7163, 0.2903, 0.7479], ["Sc", 0.2147, 0.7145, 0.6888], ["Sc", 0.4895, 0.1666, 0.6917], ["O", 0.3707, 0.4, 0.7854], ["O", 0.3197, 0.1025, 0.7232], ["Sc", 0.511, 0.1666, 0.932], ["Sc", 0.3414, 0.2066, 0.872], ["Sc", 0.1674, 0.1635, 0.6958], ["O", 0.8936, 0.96, 0.7829], ["O", 0.3297, 0.6681, 0.9623], ["O", 0.3299, 0.0459, 0.9024], ["O", 0.5957, 0.678, 0.843], ["O", 0.3352, 0.387, 0.8479], ["O", 0.1922, 0.2308, 0.9018], ["O", 0.0224, 0.5207, 0.6628], ["O", 0.9718, 0.9194, 0.9028], ["Sc", 0.2459, 0.4459, 0.7544], ["Sc", 0.7013, 0.3313, 0.8599], ["O", 0.2086, 0.6394, 0.8615], ["O", 0.6583, 0.3319, 0.6631], ["Sc", 0.9074, 0.2967, 0.8097], ["Sc", 0.5025, 0.1097, 0.8101], ["Sc", 0.9817, 0.3552, 0.6911], ["O", 0.5013, 0.0106, 0.6629], ["O", 0.6608, 0.8399, 0.9624], ["O", 0.8741, 0.4423, 0.7187], ["O", 0.8382, 0.1547, 0.9622], ["O", 0.6886, 0.2465, 0.9031], ["Ta", 0.3216, 0.3527, 0.9327], ["Sc", 0.7745, 0.7225, 0.871], ["Sc", 0.8394, 0.9527, 0.9334], ["Sc", 0.732, 0.4997, 0.6941], ["O", 0.8298, 0.1709, 0.6646], ["O", 0.2347, 0.0923, 0.7869], ["O", 0.5623, 0.2638, 0.779], ["Sc", 0.369, 0.5214, 0.6912], ["O", 0.1844, 0.3378, 0.9629], ["Sc", 0.9902, 0.082, 0.8717], ["O", 0.0076, 0.9908, 0.9619], ["O", 0.1607, 0.0866, 0.8459], ["O", 0.1546, 0.832, 0.6631], ["O", 0.7101, 0.6517, 0.7893], ["O", 0.0406, 0.4653, 0.9033], ["O", 0.0476, 0.2739, 0.8435], ["Sc", 0.9705, 0.8248, 0.6927], ["O", 0.4608, 0.6267, 0.7345], ["O", 0.2396, 0.6315, 0.7701], ["O", 0.99, 0.482, 0.9626], ["Sc", 0.0389, 0.5894, 0.7487], ["O", 0.704, 0.1871, 0.8286], ["O", 0.719, 0.5225, 0.8412], ["O", 0.8337, 0.5624, 0.896], ["O", 0.1347, 0.7617, 0.9045], ["Ta", 0.4131, 0.7974, 0.757], ["Ta", 0.9015, 0.0823, 0.7512], ["O", 0.0524, 0.7688, 0.7838], ["Sc", 0.6906, 0.528, 0.9331], ["O", 0.6355, 0.1365, 0.7165], ["O", 0.8244, 0.6614, 0.9625], ["O", 0.0754, 0.2827, 0.7803], ["Ta", 0.0119, 0.6014, 0.8739], ["Sc", 0.1504, 0.6385, 0.9398], ["Sc", 0.501, 0.721, 0.9293], ["O", 0.3858, 0.942, 0.7741], ["O", 0.4837, 0.347, 0.9113], ["O", 0.5078, 0.5043, 0.6645], ["Sc", 0.2052, 0.4479, 0.8711], ["Sc", 0.4115, 0.2741, 0.7529], ["O", 0.9992, 0.74, 0.8462], ["O", 0.793, 0.6826, 0.7195], ["O", 0.4995, 0.2567, 0.8423], ["O", 0.6816, 0.7269, 0.9108], ["Sc", 0.1714, 0.9435, 0.7509], ["O", 0.3289, 0.1722, 0.6639], ["O", 0.6635, 0.8441, 0.6635], ["O", 0.1572, 0.8176, 0.9623], ["O", 0.4968, 0.5028, 0.9608], ["O", 0.499, 0.0233, 0.9616], ["O", 0.3372, 0.954, 0.8378], ["O", 0.9207, 0.4508, 0.8439], ["O", 0.5763, 0.8238, 0.7796], ["Sc", 0.1365, 0.945, 0.9288], ["O", 0.3004, 0.3465, 0.722], ["O", 0.16, 0.523, 0.7163], ["O", 0.8476, 0.9125, 0.8479], ["O", 0.037, 0.9908, 0.7269], ["Sc", 0.6533, 0.99, 0.6899], ["O", 0.0081, 0.215, 0.7185], ["Sc", 0.6741, 0.7267, 0.7467], ["Sc", 0.3297, 0.8625, 0.8791], ["Sc", 0.1531, 0.9216, 0.8198], ["O", 0.1708, 0.3393, 0.6656], ["O", 0.892, 0.4564, 0.7817], ["Sc", 0.1953, 0.2453, 0.8121], ["O", 0.8799, 0.1182, 0.9048], ["O", 0.8415, 0.665, 0.6623], ["O", 0.3363, 0.6591, 0.6624], ["O", 0.0131, 0.0006, 0.6645], ["O", 0.6616, 0.3452, 0.9606], ["O", 0.0992, 0.7627, 0.7214], ["O", 0.7995, 0.1676, 0.7695], ["Sc", 0.8705, 0.2804, 0.9255], ["Sc", 0.5315, 0.4901, 0.8226], ["O", 0.5791, 0.3548, 0.7221], ["Sc", 0.8721, 0.6079, 0.8066], ["Sc", 0.7167, 0.8308, 0.8119], ["O", 0.4064, 0.8348, 0.7154], ["O", 0.7447, 0.9377, 0.7282]]}, "definitions": "The barrier for holes is the channel's valence edge less the insulator's, and that for electrons is the insulator's conduction edge less the channel's. By our own rule, the glass's valence edge passes over one filled level for every 20 anions, which in oxides usually puts it 0.2 to 0.7 eV under the highest, and with nitrogen can put it further. Its conduction edge passes over up to as many empty levels that are spread over fewer than ten atoms.", "notes_on_the_results": {"caveats": ["Half or more of this design's stacks partly crystallised, so its mean barriers aren't those of a wholly amorphous insulator."]}, "run_times": ["r²SCAN and HSE06 on the channel's crystal (8 atoms): 8 s on 16 vCPUs (Intel Xeon).", "melt, quench and vibrations of the glass with PET-MAD, 6 runs (104 atoms): 927 to 2,133 s each on 4 vCPUs (AMD EPYC, Intel Xeon).", "r²SCAN relaxation of the glass in the DFT code, 6 runs (104 atoms): 109 to 692 s each on 16 vCPUs (AMD EPYC, Intel Xeon).", "levels of the glass in the DFT code, once with HSE06 and twice with dielectric-dependent PBE0, 6 runs (104 atoms): 247 to 506 s each on 16 vCPUs (AMD EPYC, Intel Xeon).", "melt and quench of the insulator on the channel with PET-MAD, 10 runs (279 atoms): 641 to 1,990 s each on 16 vCPUs (AMD EPYC, Intel Xeon).", "r²SCAN relaxation of the stack in the DFT code, 10 runs (375 atoms): 210 to 721 s each on 16 vCPUs (Intel Xeon)."]}